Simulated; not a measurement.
{"formula": "BSb", "space_group": "F-43m", "property": "relaxed structure and ground state", "method": {"name": "vdW-DF3-opt2", "program": "VASP 6.6.1", "in_general": "The crystal is relaxed with density functional theory in VASP, a plane-wave PAW code, using vdW-DF3-opt2, a nonlocal van der Waals functional, with spin. DFT starts from a learned potential's guess (PET-MAD or PET-OMat) where that lies near the starting structure, and from the starting structure too where the guess goes far. A few collinear magnetic orders are tried wherever a moment survives, and the relaxation keeps the starting symmetry unless such an order lowers it. All this is at 0 K, for perfectly ordered crystals, without zero-point energy, spin–orbit coupling or a Hubbard U. VASP gives the energies, forces and stresses, and our own optimiser moves the atoms and the cell, with the stress corrected for the finite cutoff."}, "values": {"volume_Å3_per_atom": 18.1, "density_g_per_cm3": 6.08, "formation_energy_eV_per_atom": 0.378, "band_gap_eV": 0.75, "least_direct_gap_eV": 2.53, "magnetic_order": "none"}, "structure": {"cell": {"a": 5.251}, "sites": [["B", "4a", 0, 0, 0], ["Sb", "4c", 0.25, 0.25, 0.25]], "relaxed_in": "vdW-DF3-opt2", "starting_structure": "a calculated one from the Materials Project", "before_relaxation": {"space_group": "F-43m", "cell": {"a": 5.282}, "sites": [["B", "4a", 0, 0, 0], ["Sb", "4c", 0.25, 0.25, 0.25]]}}, "notes_on_the_results": {"notes": ["Relaxed BSb: space group F-43m, 2 atoms in the primitive cell, 18.10 Å³ per atom, 6.08 g/cm³", "Neighbours: B has 4 Sb at 2.27 Å. Sb has 4 B at 2.27 Å [SbB₄ tetrahedron]. The shortest Sb–Sb distance is 3.71 Å.", "Formation energy: 0.378 eV per atom, from α-rhombohedral B (space group R-3m) and rhombohedral Sb (space group R-3m).", "Magnetism: no moments survive from a start with parallel spins.", "Band gap (vdW-DF3-opt2): 0.75 eV, indirect, from Γ to a point near k = (0.89, 0, 0). The least direct gap is 2.53 eV, at Γ. Here k is in the reciprocal axes of the conventional cell."]}, "run_times": {"this_calculation": ["The learned potential PET-MAD, first guess at the structure, which DFT may not use (2 atoms): 13 s on 4 vCPUs (AMD EPYC).", "VASP, vdW-DF3-opt2 single point, 2 runs (2 atoms): 10 s (8×8×8 k-mesh) and 17 s (5×5×5 k-mesh, spin-polarised, light settings) on 16 vCPUs (Intel Xeon).", "The learned potential PET-OMat, finite-difference Hessian to precondition DFT's relaxation (2 atoms): 14 s on 4 vCPUs (AMD EPYC).", "VASP, vdW-DF3-opt2 relaxation (2 atoms, 7×7×7 k-mesh, 3 steps): 23 s on 16 vCPUs (AMD EPYC).", "VASP, vdW-DF3-opt2 single point with band energies (2 atoms, 8×8×8 k-mesh, bands at 140 k-points): 21 s on 16 vCPUs (Intel Xeon).", "Together these used 21 vCPU-minutes."]}}